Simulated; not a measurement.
{"formula": "Sc6GeAs3S2", "space_group": "C2/m", "property": "electric field gradients and quadrupole couplings", "method": {"name": "r²SCAN", "program": "dft", "known_error": "In our tests on 74 crystals, 83 quadrupole couplings of various elements lay typically 10% from the measured ones, and within 25% four times in five, though small ones can be far off."}, "caution": "Some of these results are doubtful; see the notes after them.", "structure": {"cell": {"a": 16.628, "b": 3.819, "c": 7.655, "beta": 103.19}, "sites": [["Sc", "4i", 0.1657, 0, 0.0828], ["Sc", "4i", 0.1664, 0, 0.5849], ["Sc", "4i", 0.4989, 0, 0.751], ["Ge", "2a", 0, 0, 0], ["As", "2c", 0, 0, 0.5], ["As", "4i", 0.3322, 0, 0.1679], ["S", "4i", 0.3312, 0, 0.662]], "relaxed_in": "r²SCAN", "starting_structure": "a calculated one from the Alexandria database"}, "values": {"sites": null}, "ground_state": {"method": "r²SCAN", "program": "dft", "energy_above_hull_meV_per_atom": 13, "magnetic_order": "none"}, "notes_on_the_results": {"notes": ["The gradients are for atoms at rest. Vzz is the tensor's principal value of largest size, in 10²¹ V/m², and η its asymmetry. C_Q is the size of eQVzz/h, for ⁷⁵As, which has spin 3/2 and Q = +311 mb (Stone, IAEA, INDC(NDS)-0833, 2021). A site's number counts its element's sites in the structure's order. None is given as a value, since a gradient at As didn't settle.", "The gradient at As1 didn't settle, since its Vzz of about −0.76 changes by 0.19 on a coarser mesh of k-points.", "At As2, Vzz = +0.46 at 64° to its shortest bond (to Sc) and η = 0.37, so ⁷⁵As has C_Q = 3.43 MHz and its NQR line at 1.75 MHz.", "By Löwdin's projections, As2's p orbital along the axis of Vzz holds 1.38 electrons, and the two across it 1.38 each on average. These counts move charge from anions to cations, so they compare only between sites with like neighbours, and to about 0.03 electron. In our tests an imbalance of under 0.2 electron followed the gradient poorly.", "Vzz at other sites: Sc1 −2.84, Sc2 −0.31, Sc3 +2.71, Ge +0.84, S −0.68 (with η = 0.97, so of unsure sign). Vzz at Ge is unsure, since it changes much with the k-points.", "At another element's site that isn't called unsure, a coarser mesh of k-points may change the gradient by up to a quarter, or by 0.04 × 10²¹ V/m² where it is small."]}, "run_times": {"this_property": ["r²SCAN single point with electric field gradients, 2 runs (12 atoms): 13 s (450 k-points) and 29 s (972 k-points) on 16 vCPUs (AMD EPYC).", "r²SCAN single point (12 atoms, 450 k-points): 21 s on 16 vCPUs (AMD EPYC).", "Together these used 17 vCPU-minutes."]}}